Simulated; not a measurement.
{"material": "rutile TiO₂ with 1 Mg for Ti and 2 Ta for Ti in 8 formula units, in the lowest arrangement found, stress-free", "wanted": "its energy against competing phases", "series": ["rutile TiO₂ with n times 1 Mg for Ti and 2 Ta for Ti, in the lowest arrangement found, stress-free: the share changes", "rutile TiO₂ with 1 Mg for Ti in 8 formula units, made neutral, in the lowest arrangement found, stress-free: what makes it neutral changes", "rutile TiO₂ with 1 Mg for Ti and 2 M for Ti in 8 formula units, in the lowest arrangement found, stress-free: M changes", "rutile TiO₂ with 1 M for Ti and 2 Ta for Ti in 8 formula units, in the lowest arrangement found, stress-free: M changes"], "method": "Plane-wave PAW DFT in VASP 6.6.1 (a patched build, r10), at 0 K and without spin, in a neutral periodic cell, Ti₅MgTa₂O₁₆. It has a cutoff of 600 eV, mostly the GW potentials, a correction for Pulay stress, and 16 k-points, moved a quarter of a step off Γ. The learned potential PET-MAD relaxed all 12 distinct arrangements of the added and missing atoms. It then searched for distortions from 202 shaken starts, and PBEsol relaxed its lowest 6 minima and went on from the lowest. The arrangements had two searches, of which the second and longer favoured symmetric ones, and replaced the first only if PBEsol put it 3 meV per formula unit lower. As the cell repeats, its added Ta and Mg atoms form an endless network of sites under 4.7 Å apart. Each functional relaxed the atoms and the lattice itself, and went on downhill wherever a vibration at Γ was unstable, alone or with a strain, whose stiffness was taken from the learned potential. So only distortions with this cell's period were tried. Each other phase has its own search and relaxations, in a cell and on a k-mesh of its own. The α-PbO₂-type cell had no test of its vibrations in DFT. HSE06's energies are for the r²SCAN+rVV10 structures, as PBEsol's on a fine k-mesh plus the hybrid's change from it on a coarse one.", "definitions": "A formula unit is that of the undoped host, TiO₂, with its share of any added or missing atoms. Energies have no zero-point or thermal part, and no surfaces. A cell's framework is the bonds of the cations on Ti's sites, up to 1.3 times each one's mean length. The cell counts as its phase while it keeps most of the ideal framework's bonds, gains few others, and keeps roughly its shape, so it may be tilted, distorted, or rebuilt around a dopant. Coordinations are Hoppe's effective ones.", "known_errors": ["Against measurements, where the first method is judged by marks that were set beforehand.", "The enthalpy from undoped rutile to anatase, brookite and α-PbO₂-type TiO₂, in r²SCAN+rVV10, PBEsol, the LDA and HSE06: 3 changes are off by 169%, 287%, 240% and 305% of their mean size (mark 50%); the sign is right in 0, 0, 0 and 0 of 3 (mark 100%). That misses.", "Every method here puts undoped anatase, brookite and α-PbO₂-type TiO₂ below rutile, though all three are measured to lie above it.", "In four cases, finer k-meshes moved these energies by up to 1.5 meV per formula unit (6% of that difference), and HSE06's by up to 4 meV (1% of that one).", "A doped cell is one arrangement, and not an average over them. So the arrangement, and the cell's shape, can decide the sign of a change, and of a trend with the share.", "The learned potential slightly favours polar forms. Of the first 135 cells that were searched again from another seed, two ended lower, by 1 and 4 meV per formula unit. "], "the anatase phase's energy over the rutile one's, in meV per formula unit": {"r²SCAN+rVV10": 17.4, "PBEsol": -42.0, "LDA": -12.4, "HSE06": -70.8, "methods_agree_on_the_sign": "no"}, "the α-PbO₂-type phase's energy over the rutile one's, in meV per formula unit": {"r²SCAN+rVV10": -22.0, "PBEsol": -18.2, "LDA": -25.5, "HSE06": -5.1, "methods_agree_on_the_sign": "yes"}, "changes": {"from": "rutile TiO₂, stress-free", "the anatase phase's energy over the rutile one's, in meV per formula unit": {"r²SCAN+rVV10": 21.7, "PBEsol": 20.8, "LDA": 22.2, "HSE06": 20.5, "methods_agree_on_the_sign": "yes"}, "the α-PbO₂-type phase's energy over the rutile one's, in meV per formula unit": {"r²SCAN+rVV10": 4.6, "PBEsol": 4.2, "LDA": 3.0, "HSE06": 1.1, "methods_agree_on_the_sign": "too close to tell"}}, "each_phase_in_r²SCAN+rVV10": {"rutile": {"space_group": "Imm2", "a_b_c_A": [4.632, 4.632, 2.996], "volume_per_formula_unit_A3": 32.14, "mean_bond_A_and_coordination": {"Ta": [1.974, 5.9], "Ti": [1.956, 5.9], "Mg": [2.057, 6.0]}, "framework's_bonds": {"ideal": 48, "lost": 0, "new": 0}, "largest_shift_from_an_ideal_site_A": 0.1, "HSE06_gap_eV": 3.63}, "anatase": {"space_group": "Cm", "a_b_c_A": [3.813, 3.807, 9.724], "volume_per_formula_unit_A3": 35.29, "mean_bond_A_and_coordination": {"Ta": [1.97, 5.9], "Ti": [1.948, 5.9], "Mg": [2.037, 5.8]}, "framework's_bonds": {"ideal": 48, "lost": 0, "new": 0}, "largest_shift_from_an_ideal_site_A": 0.15, "HSE06_gap_eV": 3.69}, "α-PbO₂-type": {"space_group": "P1", "a_b_c_A": [4.592, 5.56, 4.944], "volume_per_formula_unit_A3": 31.55, "mean_bond_A_and_coordination": {"Ta": [1.968, 5.6], "Ti": [1.94, 5.5], "Mg": [2.055, 5.9]}, "framework's_bonds": {"ideal": 48, "lost": 0, "new": 0}, "largest_shift_from_an_ideal_site_A": 0.11, "HSE06_gap_eV": 4.4}}, "run_times": ["a search with the learned potential PET-MAD, 3 runs (24 atoms): 76 to 235 s each on 16 vCPUs (AMD EPYC, Intel Xeon).", "a search with the learned potential PET-MAD, 3 runs (24 atoms): 109 to 188 s each on 32 vCPUs (AMD EPYC, Intel Xeon).", "PBEsol relaxation in VASP, 18 runs (24 atoms): 67 to 570 s each on 16 vCPUs (AMD EPYC, Intel Xeon).", "PBEsol forces on displaced atoms in VASP, 8 runs (24 atoms): 629 to 1,135 s each on 16 vCPUs (AMD EPYC, Intel Xeon).", "r²SCAN+rVV10 relaxation in VASP, 3 runs (24 atoms): 266 to 1,011 s each on 16 vCPUs (Intel Xeon).", "PBEsol permittivity and Born charges by perturbation theory in VASP, 3 runs (24 atoms): 641 to 1,075 s each on 16 vCPUs (AMD EPYC, Intel Xeon).", "r²SCAN+rVV10 forces on displaced atoms in VASP, 9 runs (24 atoms): 493 to 1,090 s each on 16 vCPUs (AMD EPYC, Intel Xeon).", "r²SCAN+rVV10 relaxation under constant forces in VASP (24 atoms): 1,320 s on 16 vCPUs (AMD EPYC).", "r²SCAN+rVV10 levels on a fine mesh in VASP (24 atoms): 551 s on 16 vCPUs (AMD EPYC).", "PBEsol relaxation under constant forces in VASP (24 atoms): 566 s on 16 vCPUs (Intel Xeon).", "PBEsol levels on a fine mesh in VASP, 4 runs (24 atoms): 226 to 627 s each on 16 vCPUs (AMD EPYC, Intel Xeon).", "LDA relaxation in VASP, 3 runs (24 atoms): 54 to 515 s each on 16 vCPUs (AMD EPYC, Intel Xeon).", "LDA forces on displaced atoms in VASP, 6 runs (24 atoms): 117 to 825 s each on 16 vCPUs (AMD EPYC, Intel Xeon).", "LDA permittivity and Born charges by perturbation theory in VASP (24 atoms): 984 s on 16 vCPUs (AMD EPYC).", "LDA relaxation under constant forces in VASP (24 atoms): 718 s on 16 vCPUs (AMD EPYC).", "LDA levels on a fine mesh in VASP (24 atoms): 291 s on 16 vCPUs (AMD EPYC).", "HSE06 single point in VASP, 3 runs (24 atoms): 733 to 2,173 s each on 32 vCPUs (AMD EPYC, Intel Xeon).", "dielectric-dependent hybrid single point in VASP (24 atoms): 880 s on 32 vCPUs (AMD EPYC)."]}